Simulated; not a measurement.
{"material": "amorphous Al₂Zn₂O₅ on GaN", "family": "amorphous insulators on GaN and silicon carbide", "design": {"channel": "GaN", "host": "Zn", "guest": "Al", "share": 0.5, "nitrogen": 0}, "what": "one periodic stack of amorphous Al₂Zn₂O₅ and GaN(0001), with two interfaces", "formula": "Al30Ga120Zn30H18N120O84", "method": "Quenched from the melt with the learned potential PET-MAD, and partly relaxed in r²SCAN with the channel's inner planes held. The barriers use this stack's line-up, HSE06 edges for the channel, and dielectric-dependent PBE0 edges for the vibrating glass. The channel is two mirrored halves, whose backs are capped with hydrogen and face each other across a gap.", "check_against_measurements": {"summary": "Barriers for holes were compared with 18 photoemission values from three groups, mostly of simple oxides on GaN. A change of insulator within one group's values was 0.63 eV off, against 1.03 eV for predicting no change, but among the metal oxides alone it was hardly better than predicting no change. Barriers for electrons failed the same check (1.6 eV off, no better than no change), and oxynitrides, the interface's own dipole and the other properties are unchecked.", "properties": {"barrier for holes": {"bar": "missed, with an error in a change of 0.63 eV, where 0.5 was allowed and predicting no change gives 1.03", "least_change_taken_as_resolved": "0.65 eV"}}, "failed": {"barrier for electrons": "an error in a change of 1.63 eV, against a bar of 0.50 and 1.60 for predicting no change"}}, "known_limit": "Against 12 measured cases on GaN and SiC, ten of this method's conduction edges were within about 0.8 eV, as often high as low. MgO's was about 3 eV too low, and that of an oxide of Al and Ti 1.5 eV too high. So a change in the barrier for electrons between insulators was no better than predicting none.", "caveats": ["By our own rule, a cell is partly crystallised if its cations' strongest Bragg peak is over half a perfect crystal's. Glassy ones have 0.15 to 0.4 of it, and some lie between.", "The hybrid's gaps of these glasses can miss those of real films by about 2 eV either way. Silica's is 9.9 eV against a measured 8.9 (Afanas'ev and Stesmans, 2000), and MgO's barriers on GaN are 2.3 eV for holes and 0.1 for electrons, against a measured 1.2 and 2.8 (Supardan and colleagues, 2019)."], "against_photoemission": "This very pair wasn't compared. In the check's Al₂O₃ on GaN, the insulator's conduction edge over the channel's valence edge is 0.13 eV above the median of 3 series of measurements (whose values span 0.8 eV), and the barrier for holes is within 0.1 eV of the median of 2 series of measurements (whose values span 0.8 eV). In the check's Al₀.₆₄Ti₀.₃₆O₁.₆₈ on GaN, the insulator's conduction edge over the channel's valence edge is 1.55 eV above one group's measured value, and the barrier for holes is 0.66 eV above one group's measured value. In the check's ZnO on GaN, the barrier for holes is 0.71 eV below one group's measured value. This design may miss by another amount.", "quench_ps": 13.8, "partly_crystallised": false, "strongest_bragg_peak_of_the_cations": 0.216, "barriers_ev": {"electrons": 0.486, "holes": 1.661}, "r2scan_gap_at_one_k_point_ev": 2.337, "largest_force_left_ev_angstrom": 0.114, "structure_from_learned_potential": {"lattice_angstrom": [[9.567, 5.524, 0.0], [-9.567, 5.524, 0.0], [0.0, 0.0, 48.555]], "sites_fractional": [["Ga", 0.0013, 0.5048, 0.5759], ["Ga", 0.1705, 0.8319, 0.5785], ["Ga", 0.0015, 0.0002, 0.5785], ["Ga", 0.1668, 0.3346, 0.5757], ["Ga", 0.3342, 0.661, 0.577], ["Ga", 0.3345, 0.1679, 0.5777], ["Ga", 0.4988, 0.4944, 0.5778], ["Ga", 0.668, 0.8315, 0.5784], ["Ga", 0.501, 0.9953, 0.577], ["Ga", 0.6628, 0.3289, 0.578], ["Ga", 0.8336, 0.6692, 0.5775], ["Ga", 0.8363, 0.1693, 0.578], ["N", 0.1706, 0.6678, 0.5639], ["N", 0.3347, 0.9997, 0.5651], ["N", 0.1662, 0.1655, 0.5648], ["N", 0.3343, 0.4978, 0.5632], ["N", 0.5009, 0.8282, 0.5645], ["N", 0.4999, 0.3299, 0.5637], ["N", 0.6652, 0.6646, 0.5648], ["N", 0.8348, 0.0006, 0.5651], ["N", 0.6671, 0.1644, 0.5649], ["N", 0.8302, 0.4991, 0.565], ["N", 0.0044, 0.8342, 0.5652], ["N", 0.9994, 0.3357, 0.5641], ["Ga", 0.1676, 0.6673, 0.524], ["Ga", 0.3334, 1.0, 0.5247], ["Ga", 0.1666, 0.166, 0.5244], ["Ga", 0.3339, 0.5, 0.5238], ["Ga", 0.5004, 0.8323, 0.5244], ["Ga", 0.5, 0.333, 0.5241], ["Ga", 0.6661, 0.6663, 0.5246], ["Ga", 0.8335, 0.0, 0.5248], ["Ga", 0.6669, 0.1667, 0.5245], ["Ga", 0.8323, 0.4997, 0.5245], ["Ga", 0.001, 0.8336, 0.5247], ["Ga", 0.9996, 0.3334, 0.524], ["N", 0.0, 0.5, 0.5112], ["N", 0.1667, 0.8333, 0.5112], ["N", 0.0, 0.0, 0.5112], ["N", 0.1667, 0.3333, 0.5112], ["N", 0.3333, 0.6667, 0.5112], ["N", 0.3333, 0.1667, 0.5112], ["N", 0.5, 0.5, 0.5112], ["N", 0.6667, 0.8333, 0.5112], ["N", 0.5, 0.0, 0.5112], ["N", 0.6667, 0.3333, 0.5112], ["N", 0.8333, 0.6667, 0.5112], ["N", 0.8333, 0.1667, 0.5112], ["Ga", 0.0, 0.5, 0.4709], ["Ga", 0.1667, 0.8333, 0.4709], ["Ga", 0.0, 0.0, 0.4709], ["Ga", 0.1667, 0.3333, 0.4709], ["Ga", 0.3333, 0.6667, 0.4709], ["Ga", 0.3333, 0.1667, 0.4709], ["Ga", 0.5, 0.5, 0.4709], ["Ga", 0.6667, 0.8333, 0.4709], ["Ga", 0.5, 0.0, 0.4709], ["Ga", 0.6667, 0.3333, 0.4709], ["Ga", 0.8333, 0.6667, 0.4709], ["Ga", 0.8333, 0.1667, 0.4709], ["N", 0.1667, 0.6667, 0.4577], ["N", 0.3333, 1.0, 0.4577], ["N", 0.1667, 0.1667, 0.4577], ["N", 0.3333, 0.5, 0.4577], ["N", 0.5, 0.8333, 0.4577], ["N", 0.5, 0.3333, 0.4577], ["N", 0.6667, 0.6667, 0.4577], ["N", 0.8333, 1.0, 0.4577], ["N", 0.6667, 0.1667, 0.4577], ["N", 0.8333, 0.5, 0.4577], ["N", 0.0, 0.8333, 0.4577], ["N", 1.0, 0.3333, 0.4577], ["Ga", 0.1667, 0.6667, 0.4174], ["Ga", 0.3333, 1.0, 0.4174], ["Ga", 0.1667, 0.1667, 0.4174], ["Ga", 0.3333, 0.5, 0.4174], ["Ga", 0.5, 0.8333, 0.4174], ["Ga", 0.5, 0.3333, 0.4174], ["Ga", 0.6667, 0.6667, 0.4174], ["Ga", 0.8333, 1.0, 0.4174], ["Ga", 0.6667, 0.1667, 0.4174], ["Ga", 0.8333, 0.5, 0.4174], ["Ga", 0.0, 0.8333, 0.4174], ["Ga", 1.0, 0.3333, 0.4174], ["N", 0.0, 0.5, 0.4042], ["N", 0.1667, 0.8333, 0.4042], ["N", 0.0, 0.0, 0.4042], ["N", 0.1667, 0.3333, 0.4042], ["N", 0.3333, 0.6667, 0.4042], ["N", 0.3333, 0.1667, 0.4042], ["N", 0.5, 0.5, 0.4042], ["N", 0.6667, 0.8333, 0.4042], ["N", 0.5, 0.0, 0.4042], ["N", 0.6667, 0.3333, 0.4042], ["N", 0.8333, 0.6667, 0.4042], ["N", 0.8333, 0.1667, 0.4042], ["Ga", 0.0, 0.5, 0.3639], ["Ga", 0.1667, 0.8333, 0.3639], ["Ga", 0.0, 0.0, 0.3639], ["Ga", 0.1667, 0.3333, 0.3639], ["Ga", 0.3333, 0.6667, 0.3639], ["Ga", 0.3333, 0.1667, 0.3639], ["Ga", 0.5, 0.5, 0.3639], ["Ga", 0.6667, 0.8333, 0.3639], ["Ga", 0.5, 0.0, 0.3639], ["Ga", 0.6667, 0.3333, 0.3639], ["Ga", 0.8333, 0.6667, 0.3639], ["Ga", 0.8333, 0.1667, 0.3639], ["N", 0.1667, 0.6667, 0.3507], ["N", 0.3333, 1.0, 0.3507], ["N", 0.1667, 0.1667, 0.3507], ["N", 0.3333, 0.5, 0.3507], ["N", 0.5, 0.8333, 0.3507], ["N", 0.5, 0.3333, 0.3507], ["N", 0.6667, 0.6667, 0.3507], ["N", 0.8333, 1.0, 0.3507], ["N", 0.6667, 0.1667, 0.3507], ["N", 0.8333, 0.5, 0.3507], ["N", 0.0, 0.8333, 0.3507], ["N", 1.0, 0.3333, 0.3507], ["H", 0.3333, 1.0, 0.3297], ["H", 0.1667, 0.1667, 0.3297], ["H", 0.3333, 0.5, 0.3297], ["H", 0.5, 0.8333, 0.3297], ["H", 0.6667, 0.6667, 0.3297], ["H", 0.6667, 0.1667, 0.3297], ["H", 0.8333, 0.5, 0.3297], ["H", 0.0, 0.8333, 0.3297], ["H", 1.0, 0.3333, 0.3297], ["Ga", 0.9987, 0.4994, 0.0024], ["Ga", 0.1649, 0.8313, 0.0016], ["Ga", 0.0016, 0.0046, 0.9995], ["Ga", 0.1684, 0.341, 0.0004], ["Ga", 0.3345, 0.6713, 0.9992], ["Ga", 0.3296, 0.1695, 0.0017], ["Ga", 0.5027, 0.504, 0.9976], ["Ga", 0.6672, 0.8345, 0.0001], ["Ga", 0.4952, 0.0028, 0.9987], ["Ga", 0.6648, 0.3366, 0.9989], ["Ga", 0.8314, 0.6697, 0.0004], ["Ga", 0.8333, 0.1667, 0.0015], ["N", 0.1661, 0.6651, 0.0142], ["N", 0.3295, 0.001, 0.0136], ["N", 0.1649, 0.1703, 0.0141], ["N", 0.3387, 0.507, 0.0126], ["N", 0.502, 0.8402, 0.0127], ["N", 0.4997, 0.3353, 0.0125], ["N", 0.6669, 0.6688, 0.0137], ["N", 0.8341, 0.0011, 0.0134], ["N", 0.6635, 0.1682, 0.0123], ["N", 0.8304, 0.5016, 0.0134], ["N", 0.9996, 0.8364, 0.0128], ["N", 0.9988, 0.3343, 0.0142], ["Ga", 0.1673, 0.6663, 0.0539], ["Ga", 0.3333, 0.0002, 0.0536], ["Ga", 0.1661, 0.1669, 0.0537], ["Ga", 0.3349, 0.5014, 0.0528], ["Ga", 0.5005, 0.8345, 0.0529], ["Ga", 0.5006, 0.3345, 0.053], ["Ga", 0.6663, 0.6666, 0.0534], ["Ga", 0.8335, 0.9997, 0.0534], ["Ga", 0.6657, 0.1667, 0.0529], ["Ga", 0.8324, 0.5, 0.0535], ["Ga", 0.9998, 0.834, 0.0533], ["Ga", 0.0003, 0.3333, 0.054], ["N", 0.0, 0.5, 0.0667], ["N", 0.1667, 0.8333, 0.0667], ["N", 0.0, 0.0, 0.0667], ["N", 0.1667, 0.3333, 0.0667], ["N", 0.3333, 0.6667, 0.0667], ["N", 0.3333, 0.1667, 0.0667], ["N", 0.5, 0.5, 0.0667], ["N", 0.6667, 0.8333, 0.0667], ["N", 0.5, 0.0, 0.0667], ["N", 0.6667, 0.3333, 0.0667], ["N", 0.8333, 0.6667, 0.0667], ["N", 0.8333, 0.1667, 0.0667], ["Ga", 0.0, 0.5, 0.107], ["Ga", 0.1667, 0.8333, 0.107], ["Ga", 0.0, 0.0, 0.107], ["Ga", 0.1667, 0.3333, 0.107], ["Ga", 0.3333, 0.6667, 0.107], ["Ga", 0.3333, 0.1667, 0.107], ["Ga", 0.5, 0.5, 0.107], ["Ga", 0.6667, 0.8333, 0.107], ["Ga", 0.5, 0.0, 0.107], ["Ga", 0.6667, 0.3333, 0.107], ["Ga", 0.8333, 0.6667, 0.107], ["Ga", 0.8333, 0.1667, 0.107], ["N", 0.1667, 0.6667, 0.1202], ["N", 0.3333, 1.0, 0.1202], ["N", 0.1667, 0.1667, 0.1202], ["N", 0.3333, 0.5, 0.1202], ["N", 0.5, 0.8333, 0.1202], ["N", 0.5, 0.3333, 0.1202], ["N", 0.6667, 0.6667, 0.1202], ["N", 0.8333, 1.0, 0.1202], ["N", 0.6667, 0.1667, 0.1202], ["N", 0.8333, 0.5, 0.1202], ["N", 0.0, 0.8333, 0.1202], ["N", 1.0, 0.3333, 0.1202], ["Ga", 0.1667, 0.6667, 0.1605], ["Ga", 0.3333, 1.0, 0.1605], ["Ga", 0.1667, 0.1667, 0.1605], ["Ga", 0.3333, 0.5, 0.1605], ["Ga", 0.5, 0.8333, 0.1605], ["Ga", 0.5, 0.3333, 0.1605], ["Ga", 0.6667, 0.6667, 0.1605], ["Ga", 0.8333, 1.0, 0.1605], ["Ga", 0.6667, 0.1667, 0.1605], ["Ga", 0.8333, 0.5, 0.1605], ["Ga", 0.0, 0.8333, 0.1605], ["Ga", 1.0, 0.3333, 0.1605], ["N", 0.0, 0.5, 0.1737], ["N", 0.1667, 0.8333, 0.1737], ["N", 0.0, 0.0, 0.1737], ["N", 0.1667, 0.3333, 0.1737], ["N", 0.3333, 0.6667, 0.1737], ["N", 0.3333, 0.1667, 0.1737], ["N", 0.5, 0.5, 0.1737], ["N", 0.6667, 0.8333, 0.1737], ["N", 0.5, 0.0, 0.1737], ["N", 0.6667, 0.3333, 0.1737], ["N", 0.8333, 0.6667, 0.1737], ["N", 0.8333, 0.1667, 0.1737], ["Ga", 0.0, 0.5, 0.214], ["Ga", 0.1667, 0.8333, 0.214], ["Ga", 0.0, 0.0, 0.214], ["Ga", 0.1667, 0.3333, 0.214], ["Ga", 0.3333, 0.6667, 0.214], ["Ga", 0.3333, 0.1667, 0.214], ["Ga", 0.5, 0.5, 0.214], ["Ga", 0.6667, 0.8333, 0.214], ["Ga", 0.5, 0.0, 0.214], ["Ga", 0.6667, 0.3333, 0.214], ["Ga", 0.8333, 0.6667, 0.214], ["Ga", 0.8333, 0.1667, 0.214], ["N", 0.1667, 0.6667, 0.2271], ["N", 0.3333, 1.0, 0.2271], ["N", 0.1667, 0.1667, 0.2271], ["N", 0.3333, 0.5, 0.2271], ["N", 0.5, 0.8333, 0.2271], ["N", 0.5, 0.3333, 0.2271], ["N", 0.6667, 0.6667, 0.2271], ["N", 0.8333, 1.0, 0.2271], ["N", 0.6667, 0.1667, 0.2271], ["N", 0.8333, 0.5, 0.2271], ["N", 0.0, 0.8333, 0.2271], ["N", 1.0, 0.3333, 0.2271], ["H", 0.3333, 1.0, 0.2481], ["H", 0.1667, 0.1667, 0.2481], ["H", 0.3333, 0.5, 0.2481], ["H", 0.5, 0.8333, 0.2481], ["H", 0.6667, 0.6667, 0.2481], ["H", 0.6667, 0.1667, 0.2481], ["H", 0.8333, 0.5, 0.2481], ["H", 0.0, 0.8333, 0.2481], ["H", 1.0, 0.3333, 0.2481], ["Al", 0.3127, 0.8364, 0.9442], ["O", 0.4339, 0.0847, 0.6551], ["O", 0.4656, 0.4598, 0.6141], ["Zn", 0.4628, 0.9932, 0.8246], ["O", 0.6919, 0.8446, 0.6167], ["O", 0.9773, 0.3785, 0.7108], ["O", 0.5868, 0.0089, 0.764], ["Zn", 0.9426, 0.0876, 0.7447], ["Al", 0.4281, 0.5974, 0.8601], ["Zn", 0.0867, 0.9669, 0.9135], ["O", 0.607, 0.7876, 0.7216], ["Zn", 0.6956, 0.0247, 0.6319], ["O", 0.3308, 0.1634, 0.616], ["Al", 0.3918, 0.1073, 0.9415], ["O", 0.4535, 0.9308, 0.7167], ["O", 0.9712, 0.4882, 0.9636], ["O", 0.7827, 0.9998, 0.9076], ["Al", 0.5138, 0.7392, 0.8025], ["Al", 0.336, 0.4017, 0.821], ["Al", 0.774, 0.4585, 0.7489], ["Zn", 0.5385, 0.0448, 0.6824], ["O", 0.3106, 0.1726, 0.9631], ["O", 0.4736, 0.3578, 0.8136], ["O", 0.3102, 0.7822, 0.6582], ["Al", 0.7979, 0.8077, 0.8235], ["Al", 0.0924, 0.6864, 0.7468], ["O", 0.3977, 0.8005, 0.811], ["O", 0.159, 0.1712, 0.9152], ["O", 0.7751, 0.295, 0.7519], ["O", 0.5569, 0.7798, 0.871], ["O", 0.9986, 0.9937, 0.6172], ["Al", 0.4894, 0.2493, 0.6361], ["Al", 0.8099, 0.2415, 0.7189], ["Al", 0.605, 0.9363, 0.7331], ["Zn", 0.7076, 0.8378, 0.6884], ["Zn", 0.4923, 0.3399, 0.7422], ["O", 0.3106, 0.0282, 0.8134], ["O", 0.4025, 0.1673, 0.7626], ["O", 0.2666, 0.5569, 0.7147], ["Zn", 0.4543, 0.6043, 0.7345], ["O", 0.6491, 0.3307, 0.616], ["O", 0.837, 0.6879, 0.6155], ["O", 0.4415, 0.6577, 0.7713], ["Al", 0.9949, 0.6508, 0.9503], ["Zn", 0.8145, 0.5138, 0.6297], ["O", 0.2255, 0.2257, 0.8037], ["Al", 0.18, 0.6491, 0.6326], ["Zn", 0.7806, 0.1595, 0.894], ["Al", 0.844, 0.8391, 0.6312], ["O", 0.8112, 0.8632, 0.8581], ["O", 0.7435, 0.656, 0.8042], ["Zn", 0.5078, 0.7438, 0.9396], ["O", 0.9121, 0.6675, 0.8623], ["Al", 0.7427, 0.8357, 0.8934], ["Zn", 0.2619, 0.6372, 0.7874], ["Al", 0.6566, 0.3486, 0.9236], ["Al", 0.1175, 0.4366, 0.7345], ["O", 0.7254, 0.5258, 0.9151], ["Al", 0.8862, 0.6534, 0.8982], ["O", 0.0846, 0.6563, 0.8199], ["O", 0.4736, 0.5942, 0.8255], ["O", 0.6848, 0.8315, 0.9625], ["O", 0.6944, 0.2235, 0.6926], ["O", 0.9819, 0.8834, 0.8171], ["O", 0.9159, 0.6288, 0.7551], ["Zn", 0.1593, 0.1642, 0.6326], ["Al", 0.4108, 0.8045, 0.881], ["Zn", 0.8319, 0.0067, 0.9463], ["O", 0.6237, 0.6984, 0.9156], ["O", 0.7915, 0.3067, 0.9156], ["O", 0.3165, 0.6251, 0.6156], ["O", 0.5494, 0.3562, 0.6656], ["O", 0.4082, 0.8207, 0.916], ["Zn", 0.6884, 0.9561, 0.8463], ["O", 0.8481, 0.6702, 0.9615], ["Al", 0.6509, 0.4706, 0.8051], ["O", 0.2941, 0.6334, 0.8682], ["O", 0.5032, 0.9682, 0.6145], ["Zn", 0.0548, 0.323, 0.7898], ["Zn", 0.2302, 0.4598, 0.6806], ["O", 0.3488, 0.7119, 0.9625], ["Al", 0.8425, 0.323, 0.9506], ["O", 0.4913, 0.2163, 0.9144], ["O", 0.96, 0.9546, 0.7647], ["O", 0.845, 0.1866, 0.6163], ["Zn", 0.1473, 0.5329, 0.8424], ["Zn", 0.0047, 0.5427, 0.6874], ["Al", 0.9272, 0.558, 0.8382], ["O", 0.6413, 0.4349, 0.7705], ["O", 0.8391, 0.8435, 0.6661], ["O", 0.1742, 0.3415, 0.9635], ["O", 0.8422, 0.4917, 0.6671], ["O", 0.687, 0.8687, 0.811], ["O", 0.7668, 0.4334, 0.8231], ["O", 0.2037, 0.8158, 0.6161], ["Al", 0.1673, 0.1957, 0.9505], ["Zn", 0.9974, 0.3535, 0.6308], ["O", 0.1141, 0.6984, 0.7111], ["Zn", 0.4909, 0.7586, 0.6461], ["O", 0.1118, 0.5043, 0.6577], ["O", 0.0136, 0.0344, 0.9612], ["O", 0.5448, 0.5194, 0.9614], ["O", 0.0091, 0.5301, 0.614], ["Al", 0.6881, 0.6297, 0.9416], ["O", 0.264, 0.9592, 0.9226], ["Zn", 0.341, 0.0293, 0.8848], ["Zn", 0.0736, 0.0509, 0.796], ["O", 0.7846, 0.0719, 0.7246], ["O", 0.4275, 0.9513, 0.8642], ["O", 0.1783, 0.0373, 0.8721], ["O", 0.896, 0.8184, 0.9053], ["O", 0.3325, 0.4033, 0.8595], ["O", 0.0207, 0.6559, 0.9158], ["O", 0.6911, 0.4395, 0.7179], ["O", 0.1616, 0.3388, 0.6139], ["Al", 0.6924, 0.3808, 0.6853], ["O", 0.2554, 0.3191, 0.6594], ["O", 0.6139, 0.9313, 0.6661], ["O", 0.9485, 0.4143, 0.8483], ["Zn", 0.3021, 0.7561, 0.6997], ["O", 0.2133, 0.8335, 0.7652], ["O", 0.619, 0.1676, 0.8107], ["O", 0.864, 0.2289, 0.8], ["O", 0.1515, 0.7892, 0.964], ["Al", 0.3578, 0.9313, 0.6356], ["Zn", 0.8809, 0.7613, 0.7735], ["Zn", 0.0142, 0.8813, 0.8577], ["O", 0.684, 0.3279, 0.9601], ["O", 0.4449, 0.0041, 0.9612], ["Al", 0.3305, 0.4641, 0.6313], ["Al", 0.7919, 0.2747, 0.8303], ["Zn", 0.3927, 0.9901, 0.7541], ["Zn", 0.2374, 0.2372, 0.8806], ["Zn", 0.4427, 0.426, 0.6822], ["O", 0.8372, 0.1744, 0.9632], ["O", 0.0769, 0.2801, 0.7519], ["O", 0.2072, 0.4558, 0.8115], ["O", 0.4239, 0.4304, 0.7205], ["Al", 0.7056, 0.1683, 0.7801], ["O", 0.1134, 0.5465, 0.7604], ["Al", 0.3691, 0.1893, 0.7974], ["O", 0.4223, 0.5766, 0.6611], ["O", 0.7479, 0.1407, 0.8558], ["Zn", 0.1843, 0.8383, 0.8058]]}, "structure_after_r2scan": {"lattice_angstrom": [[9.567, 5.524, 0.0], [-9.567, 5.524, 0.0], [0.0, 0.0, 48.555]], "sites_fractional": [["Ga", 0.0003, 0.5043, 0.576], ["Ga", 0.1697, 0.8311, 0.5784], ["Ga", 0.0008, 0.9994, 0.5785], ["Ga", 0.1659, 0.334, 0.5757], ["Ga", 0.3334, 0.6602, 0.5772], ["Ga", 0.3338, 0.1674, 0.5777], ["Ga", 0.498, 0.4943, 0.5778], ["Ga", 0.6677, 0.8311, 0.5784], ["Ga", 0.5002, 0.9944, 0.5772], ["Ga", 0.6615, 0.328, 0.578], ["Ga", 0.8329, 0.6687, 0.5776], ["Ga", 0.8352, 0.1684, 0.5782], ["N", 0.1701, 0.6672, 0.5639], ["N", 0.3342, 0.9992, 0.5651], ["N", 0.1655, 0.165, 0.5648], ["N", 0.3334, 0.4974, 0.5632], ["N", 0.5002, 0.8275, 0.5647], ["N", 0.4992, 0.3298, 0.5637], ["N", 0.6648, 0.6643, 0.5647], ["N", 0.8345, 0.0004, 0.565], ["N", 0.6663, 0.1637, 0.5649], ["N", 0.8292, 0.4986, 0.5651], ["N", 0.0038, 0.8336, 0.5652], ["N", 0.9985, 0.3351, 0.5642], ["Ga", 0.1677, 0.6673, 0.5241], ["Ga", 0.3334, 1.0, 0.5247], ["Ga", 0.1665, 0.166, 0.5245], ["Ga", 0.3338, 0.5001, 0.5238], ["Ga", 0.5002, 0.8322, 0.5245], ["Ga", 0.4999, 0.333, 0.5242], ["Ga", 0.666, 0.6663, 0.5246], ["Ga", 0.8335, 0.0001, 0.5248], ["Ga", 0.6668, 0.1665, 0.5246], ["Ga", 0.8321, 0.4997, 0.5246], ["Ga", 0.0009, 0.8336, 0.5248], ["Ga", 0.9995, 0.3333, 0.5241], ["N", 0.0, 0.5, 0.5112], ["N", 0.1667, 0.8333, 0.5112], ["N", 0.0, 0.0, 0.5112], ["N", 0.1667, 0.3333, 0.5112], ["N", 0.3333, 0.6667, 0.5112], ["N", 0.3333, 0.1667, 0.5112], ["N", 0.5, 0.5, 0.5112], ["N", 0.6667, 0.8333, 0.5112], ["N", 0.5, 0.0, 0.5112], ["N", 0.6667, 0.3333, 0.5112], ["N", 0.8333, 0.6667, 0.5112], ["N", 0.8333, 0.1667, 0.5112], ["Ga", 0.0, 0.5, 0.4709], ["Ga", 0.1667, 0.8333, 0.4709], ["Ga", 0.0, 0.0, 0.4709], ["Ga", 0.1667, 0.3333, 0.4709], ["Ga", 0.3333, 0.6667, 0.4709], ["Ga", 0.3333, 0.1667, 0.4709], ["Ga", 0.5, 0.5, 0.4709], ["Ga", 0.6667, 0.8333, 0.4709], ["Ga", 0.5, 0.0, 0.4709], ["Ga", 0.6667, 0.3333, 0.4709], ["Ga", 0.8333, 0.6667, 0.4709], ["Ga", 0.8333, 0.1667, 0.4709], ["N", 0.1667, 0.6667, 0.4577], ["N", 0.3333, 1.0, 0.4577], ["N", 0.1667, 0.1667, 0.4577], ["N", 0.3333, 0.5, 0.4577], ["N", 0.5, 0.8333, 0.4577], ["N", 0.5, 0.3333, 0.4577], ["N", 0.6667, 0.6667, 0.4577], ["N", 0.8333, 1.0, 0.4577], ["N", 0.6667, 0.1667, 0.4577], ["N", 0.8333, 0.5, 0.4577], ["N", 0.0, 0.8333, 0.4577], ["N", 1.0, 0.3333, 0.4577], ["Ga", 0.1667, 0.6667, 0.4174], ["Ga", 0.3333, 1.0, 0.4174], ["Ga", 0.1667, 0.1667, 0.4174], ["Ga", 0.3333, 0.5, 0.4174], ["Ga", 0.5, 0.8333, 0.4174], ["Ga", 0.5, 0.3333, 0.4174], ["Ga", 0.6667, 0.6667, 0.4174], ["Ga", 0.8333, 1.0, 0.4174], ["Ga", 0.6667, 0.1667, 0.4174], ["Ga", 0.8333, 0.5, 0.4174], ["Ga", 0.0, 0.8333, 0.4174], ["Ga", 1.0, 0.3333, 0.4174], ["N", 0.0, 0.5, 0.4042], ["N", 0.1667, 0.8333, 0.4042], ["N", 0.0, 0.0, 0.4042], ["N", 0.1667, 0.3333, 0.4042], ["N", 0.3333, 0.6667, 0.4042], ["N", 0.3333, 0.1667, 0.4042], ["N", 0.5, 0.5, 0.4042], ["N", 0.6667, 0.8333, 0.4042], ["N", 0.5, 0.0, 0.4042], ["N", 0.6667, 0.3333, 0.4042], ["N", 0.8333, 0.6667, 0.4042], ["N", 0.8333, 0.1667, 0.4042], ["Ga", 0.0, 0.5, 0.3639], ["Ga", 0.1667, 0.8333, 0.3639], ["Ga", 0.0, 0.0, 0.3639], ["Ga", 0.1667, 0.3333, 0.3639], ["Ga", 0.3333, 0.6667, 0.3639], ["Ga", 0.3333, 0.1667, 0.3639], ["Ga", 0.5, 0.5, 0.3639], ["Ga", 0.6667, 0.8333, 0.3639], ["Ga", 0.5, 0.0, 0.3639], ["Ga", 0.6667, 0.3333, 0.3639], ["Ga", 0.8333, 0.6667, 0.3639], ["Ga", 0.8333, 0.1667, 0.3639], ["N", 0.1667, 0.6667, 0.3507], ["N", 0.3333, 1.0, 0.3507], ["N", 0.1667, 0.1667, 0.3507], ["N", 0.3333, 0.5, 0.3507], ["N", 0.5, 0.8333, 0.3507], ["N", 0.5, 0.3333, 0.3507], ["N", 0.6667, 0.6667, 0.3507], ["N", 0.8333, 1.0, 0.3507], ["N", 0.6667, 0.1667, 0.3507], ["N", 0.8333, 0.5, 0.3507], ["N", 0.0, 0.8333, 0.3507], ["N", 1.0, 0.3333, 0.3507], ["H", 0.3333, 1.0, 0.3297], ["H", 0.1667, 0.1667, 0.3297], ["H", 0.3333, 0.5, 0.3297], ["H", 0.5, 0.8333, 0.3297], ["H", 0.6667, 0.6667, 0.3297], ["H", 0.6667, 0.1667, 0.3297], ["H", 0.8333, 0.5, 0.3297], ["H", 0.0, 0.8333, 0.3297], ["H", 1.0, 0.3333, 0.3297], ["Ga", 0.9993, 0.498, 0.0024], ["Ga", 0.1648, 0.8296, 0.0015], ["Ga", 0.0017, 0.0033, 0.9998], ["Ga", 0.1689, 0.3393, 0.0002], ["Ga", 0.3349, 0.6697, 0.9996], ["Ga", 0.3302, 0.1679, 0.0016], ["Ga", 0.5034, 0.5031, 0.9977], ["Ga", 0.6664, 0.8349, 0.0005], ["Ga", 0.4953, 0.0006, 0.9989], ["Ga", 0.6655, 0.3349, 0.9987], ["Ga", 0.8312, 0.6682, 0.0001], ["Ga", 0.834, 0.1656, 0.0018], ["N", 0.1661, 0.6638, 0.0143], ["N", 0.3295, 0.9994, 0.0135], ["N", 0.166, 0.1691, 0.0141], ["N", 0.339, 0.5052, 0.0126], ["N", 0.501, 0.8389, 0.0132], ["N", 0.5006, 0.3342, 0.0123], ["N", 0.6675, 0.6685, 0.0135], ["N", 0.835, 0.0006, 0.0137], ["N", 0.6638, 0.1669, 0.0123], ["N", 0.8306, 0.5003, 0.0132], ["N", 0.9995, 0.8347, 0.0127], ["N", 0.9999, 0.3335, 0.0143], ["Ga", 0.1673, 0.6661, 0.054], ["Ga", 0.3332, 1.0, 0.0536], ["Ga", 0.1662, 0.1669, 0.0537], ["Ga", 0.3348, 0.5011, 0.0528], ["Ga", 0.5003, 0.8344, 0.0532], ["Ga", 0.5007, 0.3343, 0.0529], ["Ga", 0.6665, 0.6666, 0.0533], ["Ga", 0.8336, 0.9997, 0.0536], ["Ga", 0.6655, 0.1665, 0.0529], ["Ga", 0.8323, 0.4999, 0.0534], ["Ga", 0.9997, 0.8337, 0.0532], ["Ga", 0.0006, 0.3333, 0.054], ["N", 0.0, 0.5, 0.0667], ["N", 0.1667, 0.8333, 0.0667], ["N", 0.0, 0.0, 0.0667], ["N", 0.1667, 0.3333, 0.0667], ["N", 0.3333, 0.6667, 0.0667], ["N", 0.3333, 0.1667, 0.0667], ["N", 0.5, 0.5, 0.0667], ["N", 0.6667, 0.8333, 0.0667], ["N", 0.5, 0.0, 0.0667], ["N", 0.6667, 0.3333, 0.0667], ["N", 0.8333, 0.6667, 0.0667], ["N", 0.8333, 0.1667, 0.0667], ["Ga", 0.0, 0.5, 0.107], ["Ga", 0.1667, 0.8333, 0.107], ["Ga", 0.0, 0.0, 0.107], ["Ga", 0.1667, 0.3333, 0.107], ["Ga", 0.3333, 0.6667, 0.107], ["Ga", 0.3333, 0.1667, 0.107], ["Ga", 0.5, 0.5, 0.107], ["Ga", 0.6667, 0.8333, 0.107], ["Ga", 0.5, 0.0, 0.107], ["Ga", 0.6667, 0.3333, 0.107], ["Ga", 0.8333, 0.6667, 0.107], ["Ga", 0.8333, 0.1667, 0.107], ["N", 0.1667, 0.6667, 0.1202], ["N", 0.3333, 1.0, 0.1202], ["N", 0.1667, 0.1667, 0.1202], ["N", 0.3333, 0.5, 0.1202], ["N", 0.5, 0.8333, 0.1202], ["N", 0.5, 0.3333, 0.1202], ["N", 0.6667, 0.6667, 0.1202], ["N", 0.8333, 1.0, 0.1202], ["N", 0.6667, 0.1667, 0.1202], ["N", 0.8333, 0.5, 0.1202], ["N", 0.0, 0.8333, 0.1202], ["N", 1.0, 0.3333, 0.1202], ["Ga", 0.1667, 0.6667, 0.1605], ["Ga", 0.3333, 1.0, 0.1605], ["Ga", 0.1667, 0.1667, 0.1605], ["Ga", 0.3333, 0.5, 0.1605], ["Ga", 0.5, 0.8333, 0.1605], ["Ga", 0.5, 0.3333, 0.1605], ["Ga", 0.6667, 0.6667, 0.1605], ["Ga", 0.8333, 1.0, 0.1605], ["Ga", 0.6667, 0.1667, 0.1605], ["Ga", 0.8333, 0.5, 0.1605], ["Ga", 0.0, 0.8333, 0.1605], ["Ga", 1.0, 0.3333, 0.1605], ["N", 0.0, 0.5, 0.1737], ["N", 0.1667, 0.8333, 0.1737], ["N", 0.0, 0.0, 0.1737], ["N", 0.1667, 0.3333, 0.1737], ["N", 0.3333, 0.6667, 0.1737], ["N", 0.3333, 0.1667, 0.1737], ["N", 0.5, 0.5, 0.1737], ["N", 0.6667, 0.8333, 0.1737], ["N", 0.5, 0.0, 0.1737], ["N", 0.6667, 0.3333, 0.1737], ["N", 0.8333, 0.6667, 0.1737], ["N", 0.8333, 0.1667, 0.1737], ["Ga", 0.0, 0.5, 0.214], ["Ga", 0.1667, 0.8333, 0.214], ["Ga", 0.0, 0.0, 0.214], ["Ga", 0.1667, 0.3333, 0.214], ["Ga", 0.3333, 0.6667, 0.214], ["Ga", 0.3333, 0.1667, 0.214], ["Ga", 0.5, 0.5, 0.214], ["Ga", 0.6667, 0.8333, 0.214], ["Ga", 0.5, 0.0, 0.214], ["Ga", 0.6667, 0.3333, 0.214], ["Ga", 0.8333, 0.6667, 0.214], ["Ga", 0.8333, 0.1667, 0.214], ["N", 0.1667, 0.6667, 0.2271], ["N", 0.3333, 1.0, 0.2271], ["N", 0.1667, 0.1667, 0.2271], ["N", 0.3333, 0.5, 0.2271], ["N", 0.5, 0.8333, 0.2271], ["N", 0.5, 0.3333, 0.2271], ["N", 0.6667, 0.6667, 0.2271], ["N", 0.8333, 1.0, 0.2271], ["N", 0.6667, 0.1667, 0.2271], ["N", 0.8333, 0.5, 0.2271], ["N", 0.0, 0.8333, 0.2271], ["N", 1.0, 0.3333, 0.2271], ["H", 0.3333, 1.0, 0.2481], ["H", 0.1667, 0.1667, 0.2481], ["H", 0.3333, 0.5, 0.2481], ["H", 0.5, 0.8333, 0.2481], ["H", 0.6667, 0.6667, 0.2481], ["H", 0.6667, 0.1667, 0.2481], ["H", 0.8333, 0.5, 0.2481], ["H", 0.0, 0.8333, 0.2481], ["H", 1.0, 0.3333, 0.2481], ["Al", 0.3126, 0.8297, 0.9444], ["O", 0.429, 0.0807, 0.6552], ["O", 0.4645, 0.4623, 0.614], ["Zn", 0.4591, 0.9879, 0.8257], ["O", 0.6923, 0.8448, 0.6166], ["O", 0.9678, 0.3714, 0.7106], ["O", 0.5792, 0.0001, 0.7642], ["Zn", 0.9345, 0.0778, 0.744], ["Al", 0.4127, 0.584, 0.859], ["Zn", 0.0922, 0.9623, 0.9129], ["O", 0.6023, 0.782, 0.7215], ["Zn", 0.6937, 0.0211, 0.6321], ["O", 0.3295, 0.1641, 0.6159], ["Al", 0.3922, 0.101, 0.9416], ["O", 0.4472, 0.9239, 0.7166], ["O", 0.9718, 0.485, 0.9637], ["O", 0.7923, 0.0004, 0.9076], ["Al", 0.504, 0.7329, 0.8025], ["Al", 0.3254, 0.3875, 0.8201], ["Al", 0.7634, 0.4551, 0.749], ["Zn", 0.5327, 0.0403, 0.6826], ["O", 0.3118, 0.1681, 0.9629], ["O", 0.4675, 0.3479, 0.8143], ["O", 0.3056, 0.7792, 0.6584], ["Al", 0.7891, 0.8042, 0.8246], ["Al", 0.0828, 0.6772, 0.7472], ["O", 0.3839, 0.7908, 0.8107], ["O", 0.1605, 0.1656, 0.9153], ["O", 0.7618, 0.2892, 0.7519], ["O", 0.5377, 0.7609, 0.8705], ["O", 0.9978, 0.9925, 0.6172], ["Al", 0.4869, 0.2446, 0.6362], ["Al", 0.8006, 0.2363, 0.7192], ["Al", 0.598, 0.9291, 0.7331], ["Zn", 0.7068, 0.8369, 0.6888], ["Zn", 0.4816, 0.3311, 0.7425], ["O", 0.3028, 0.0156, 0.8136], ["O", 0.402, 0.1598, 0.7631], ["O", 0.2583, 0.5498, 0.715], ["Zn", 0.4492, 0.5983, 0.7341], ["O", 0.646, 0.3277, 0.616], ["O", 0.8358, 0.687, 0.6156], ["O", 0.4358, 0.6554, 0.7706], ["Al", 0.9955, 0.6465, 0.95], ["Zn", 0.8107, 0.5115, 0.6297], ["O", 0.2224, 0.2142, 0.803], ["Al", 0.1769, 0.6469, 0.6326], ["Zn", 0.7834, 0.155, 0.8931], ["Al", 0.8429, 0.8384, 0.6313], ["O", 0.8036, 0.8566, 0.8593], ["O", 0.7365, 0.6508, 0.8059], ["Zn", 0.5107, 0.7423, 0.9396], ["O", 0.9113, 0.6625, 0.8617], ["Al", 0.7581, 0.8361, 0.895], ["Zn", 0.2527, 0.618, 0.7866], ["Al", 0.6576, 0.3396, 0.9227], ["Al", 0.1081, 0.4272, 0.734], ["O", 0.7249, 0.5172, 0.914], ["Al", 0.8892, 0.6469, 0.8975], ["O", 0.0769, 0.6421, 0.8194], ["O", 0.458, 0.5823, 0.8243], ["O", 0.6806, 0.8408, 0.9632], ["O", 0.6858, 0.2199, 0.6929], ["O", 0.9706, 0.8824, 0.8172], ["O", 0.908, 0.622, 0.7561], ["Zn", 0.1576, 0.1629, 0.6324], ["Al", 0.3956, 0.7876, 0.8809], ["Zn", 0.8341, 0.0073, 0.9468], ["O", 0.634, 0.7009, 0.9165], ["O", 0.7934, 0.3, 0.9154], ["O", 0.3138, 0.6233, 0.6158], ["O", 0.5443, 0.3529, 0.6654], ["O", 0.4024, 0.8087, 0.916], ["Zn", 0.6701, 0.9386, 0.849], ["O", 0.8467, 0.6638, 0.9611], ["Al", 0.6424, 0.4657, 0.8054], ["O", 0.2772, 0.6173, 0.868], ["O", 0.501, 0.9668, 0.6147], ["Zn", 0.0384, 0.316, 0.7887], ["Zn", 0.2257, 0.4568, 0.6806], ["O", 0.3493, 0.7073, 0.9629], ["Al", 0.8446, 0.3204, 0.9504], ["O", 0.4914, 0.2066, 0.9138], ["O", 0.9519, 0.9444, 0.7638], ["O", 0.8428, 0.1845, 0.6165], ["Zn", 0.1332, 0.5142, 0.842], ["Zn", 0.9982, 0.5374, 0.6873], ["Al", 0.9191, 0.5488, 0.8374], ["O", 0.6313, 0.4368, 0.7703], ["O", 0.8379, 0.8438, 0.6662], ["O", 0.1737, 0.3361, 0.9635], ["O", 0.8362, 0.4867, 0.6669], ["O", 0.6742, 0.8604, 0.8125], ["O", 0.7574, 0.4253, 0.8227], ["O", 0.2016, 0.8137, 0.6161], ["Al", 0.1675, 0.1907, 0.9504], ["Zn", 0.9951, 0.3521, 0.6306], ["O", 0.1052, 0.6906, 0.7115], ["Zn", 0.4857, 0.7554, 0.6473], ["O", 0.1082, 0.5018, 0.6577], ["O", 0.0144, 0.0312, 0.9616], ["O", 0.5448, 0.5173, 0.9613], ["O", 0.0071, 0.5289, 0.614], ["Al", 0.6874, 0.6165, 0.9407], ["O", 0.2653, 0.9533, 0.9228], ["Zn", 0.3478, 0.0302, 0.8856], ["Zn", 0.0704, 0.042, 0.7943], ["O", 0.776, 0.0668, 0.7246], ["O", 0.4191, 0.9381, 0.8645], ["O", 0.179, 0.0292, 0.8722], ["O", 0.9042, 0.8127, 0.9057], ["O", 0.3219, 0.3913, 0.8586], ["O", 0.0204, 0.6458, 0.9156], ["O", 0.685, 0.4385, 0.7176], ["O", 0.1601, 0.3377, 0.6139], ["Al", 0.6864, 0.3776, 0.6853], ["O", 0.2512, 0.3162, 0.6594], ["O", 0.6112, 0.9288, 0.6663], ["O", 0.935, 0.4023, 0.8485], ["Zn", 0.2933, 0.7514, 0.7], ["O", 0.2092, 0.8232, 0.7647], ["O", 0.6061, 0.1619, 0.8104], ["O", 0.8502, 0.2213, 0.7997], ["O", 0.1508, 0.7844, 0.964], ["Al", 0.3546, 0.9279, 0.6357], ["Zn", 0.8729, 0.7539, 0.7752], ["Zn", 0.0204, 0.8757, 0.8555], ["O", 0.6849, 0.3247, 0.9596], ["O", 0.4448, 0.9984, 0.9613], ["Al", 0.3286, 0.4629, 0.6313], ["Al", 0.7793, 0.2647, 0.8302], ["Zn", 0.3857, 0.9811, 0.7539], ["Zn", 0.2322, 0.2281, 0.8801], ["Zn", 0.4364, 0.42, 0.6824], ["O", 0.8407, 0.1745, 0.9637], ["O", 0.0674, 0.2708, 0.7513], ["O", 0.1945, 0.44, 0.8107], ["O", 0.4138, 0.4217, 0.7207], ["Al", 0.6929, 0.1615, 0.7799], ["O", 0.1012, 0.534, 0.7602], ["Al", 0.3669, 0.1787, 0.7981], ["O", 0.4176, 0.5727, 0.6615], ["O", 0.7338, 0.1288, 0.8556], ["Zn", 0.1999, 0.8217, 0.8056]]}, "definitions": "The barrier for holes is the channel's valence edge less the insulator's, and that for electrons is the insulator's conduction edge less the channel's. By our own rule, the glass's valence edge passes over one filled level for every 20 anions, which in oxides usually puts it 0.2 to 0.7 eV under the highest, and with nitrogen can put it further. Its conduction edge passes over up to as many empty levels that are spread over fewer than ten atoms.", "run_times": ["r²SCAN and HSE06 on the channel's crystal (4 atoms): 11 s on 16 vCPUs (Intel Xeon).", "melt, quench and vibrations of the glass with PET-MAD, 6 runs (135 atoms): 1,698 to 4,208 s each on 4 vCPUs (AMD EPYC, Intel Xeon).", "r²SCAN relaxation of the glass in the DFT code, 6 runs (135 atoms): 118 to 865 s each on 16 vCPUs (AMD EPYC, Intel Xeon).", "levels of the glass in the DFT code, once with HSE06 and twice with dielectric-dependent PBE0, 6 runs (135 atoms): 339 to 530 s each on 16 vCPUs (AMD EPYC).", "melt and quench of the insulator on the channel with PET-MAD, 10 runs (312 atoms): 685 to 1,460 s each on 16 vCPUs (AMD EPYC, Intel Xeon).", "r²SCAN relaxation of the stack in the DFT code, 10 runs (402 atoms): 312 to 568 s each on 16 vCPUs (AMD EPYC, Intel Xeon)."]}